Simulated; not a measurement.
{"formula": "Sr2YRhO6", "space_group": "P2_1/c", "property": "relaxed structure and formation energy", "method": {"name": "r²SCAN", "program": "dft", "known_error": "On oxides and halides in our tests, it missed measured formation enthalpies by 0.07 eV per atom and volumes by 1% on average. Its competing phases and elements may have used any of our builds. Put on one zero, their energies agreed within 0.13 meV per atom in nine of ten, but about one magnetic run in fifty ended in another state."}, "notes": ["A learned potential took the relaxation's first steps, and DFT finished it. No distortion of lower symmetry was looked for, except any that an order of spins or orbitals brings, so the crystal may be unstable against one.", "The hull is built from a list of measured and predicted phases of these elements, in the same method. Most of those were relaxed by a learned potential and then loosely by DFT, which in a few left the potential's cell as it was.", "In our tests the cohesive energies of 22 transition metals missed by 0.4 eV per atom on average, and a compound carries its elements' errors in proportion.", "The states at the Fermi level are averaged over about 0.1 eV.", "A label such as O1 counts that element's sites, in the structure's order.", "The formation energy is relative to fcc Sr (ferromagnetic in r²SCAN, unlike the real metal; the moments lower that metal by about 8 meV per Sr atom), hcp Y (ferromagnetic in r²SCAN, unlike the real metal; the moments lower that metal by about 40 meV per Y atom), fcc Rh and O₂ molecules.", "Our list of phases has no other structure of this formula, so none was compared.", "Without a U, r²SCAN can turn an insulating oxide or halide with moments into a metal.", "The calculation leaves out spin–orbit coupling, which is strong on Rh, and can change or remove the moments, and with them the order and any gap.", "r²SCAN can give a metal moments that are too large, or that the real one lacks, and can choose the wrong order."], "structure": {"cell": {"a": 5.766, "b": 5.789, "c": 9.951, "beta": 124.95}, "sites": [["Sr", "4e", 0.2585, 0.0329, 0.7512], ["Y", "2a", 0, 0, 0], ["Rh", "2d", 0.5, 0, 0.5], ["O", "4e", 0.1967, 0.0145, 0.2661], ["O", "4e", 0.2684, 0.7011, 0.0361], ["O", "4e", 0.339, 0.23, 0.0376]], "relaxed_in": "r²SCAN", "before_relaxation": {"source": "a calculated one from the Alexandria database", "space_group": "P2_1/c", "cell": {"a": 5.815, "b": 5.875, "c": 10.061, "beta": 124.87}, "sites": [["Sr", "4e", 0.2589, 0.0373, 0.7506], ["Y", "2a", 0, 0, 0], ["Rh", "2d", 0.5, 0, 0.5], ["O", "4e", 0.1913, 0.019, 0.2652], ["O", "4e", 0.2661, 0.699, 0.0382], ["O", "4e", 0.3444, 0.2267, 0.0404]]}}, "values": {"formation_energy_eV_per_atom": -2.544, "energy_above_hull_meV_per_atom": 0, "cohesive_energy_eV_per_atom": 5.56, "band_gap_eV": 0.0, "states_at_fermi_level_per_eV_per_atom": 0.36, "unenhanced_sommerfeld_coefficient_mJ_per_K2_per_mol_of_atoms": 0.85, "density_g_per_cm3": 5.65, "volume_Å3_per_atom": 13.61, "magnetic_order": "ferromagnetic", "kind_of_order_is_decided_in_this_method": true, "net_moment_μB_per_formula_unit": 2.0, "dimensions_of_bonding": 3, "is_polar": false, "nearest_neighbours_Å": {"Rh–O": 1.95, "Y–O": 2.21, "Sr–O": 2.54}, "neighbours": {"Sr": "10 O at 2.54 to 3.25 Å [2 more O at 3.40 to 3.44 Å]", "Y": "6 O at 2.21 Å [YO₆ octahedron]", "Rh": "6 O (4 at 1.95 and 2 at 1.96 Å) [RhO₆ octahedron]", "O1": "1 Rh at 1.95 Å, 1 Y at 2.21 Å and 4 Sr (2 at 2.54 to 2.66 and 2 at 3.20 to 3.25 Å)", "O2": "1 Rh at 1.95 Å, 1 Y at 2.21 Å and 3 Sr (1 at 2.56, 1 at 2.77 and 1 at 2.90 Å)", "O3": "1 Rh at 1.96 Å, 1 Y at 2.21 Å and 3 Sr (1 at 2.56, 1 at 2.78 and 1 at 2.85 Å)"}, "shortest_distances_of_other_pairs_Å": {"Sr–Rh": 3.38, "Sr–Y": 3.39}, "lowest_mixture_of_other_formulas": [{"formula": "Sr2RhO4", "space_group": "I4_1/acd", "share_of_atoms": 0.525, "formation_energy_eV_per_atom": -2.217, "structure_is_from": "the Materials Project"}, {"formula": "Y2O3", "space_group": "Ia-3", "share_of_atoms": 0.188, "formation_energy_eV_per_atom": -3.871, "structure_is_from": "the Materials Project"}, {"formula": "SrO2", "space_group": "C2/c", "share_of_atoms": 0.15, "formation_energy_eV_per_atom": -2.097, "structure_is_from": "OQMD"}, {"formula": "Y2Rh2O7", "space_group": "Fd-3m", "share_of_atoms": 0.138, "formation_energy_eV_per_atom": -2.32, "structure_is_by_analogy": true}], "energy_above_that_mixture_meV_per_atom": -20}, "notes_on_the_results": {"notes": ["Through its 10 O, Sr shares faces with 2 Sr, 2 Y and 2 Rh, edges with 4 Sr, 2 Y and 2 Rh, and corners with 8 Sr. Through its 6 O, Y shares faces with 4 Sr, edges with 4 Sr, and corners with 6 Rh. Through its 6 O, Rh shares faces with 4 Sr, edges with 4 Sr, and corners with 6 Y.", "The SrO₂ in the mixture lies 9 meV per atom below a measured form, which is in space group I4/mmm (COD 1010114).", "The relaxed crystal is itself among the listed phases, one from Alexandria."]}, "run_times": {"relaxation_and_ground_state": ["The learned potential PET-MAD, first guess at the structure, which DFT may not use (20 atoms): 19 s on 4 vCPUs (AMD EPYC).", "r²SCAN single point, 2 runs (20 atoms): 18 s (96 k-points, light settings) and 23 s (36 k-points, spin-polarised) on 4 vCPUs (AMD EPYC).", "r²SCAN single point, 18 runs (spin-polarised): from 10 s (20 atoms, 96 k-points, light settings) to 3.2 min (80 atoms, 100 k-points) on 16 vCPUs (AMD EPYC), summing to 14 min.", "r²SCAN relaxation, 5 runs (spin-polarised): from 27 s (20 atoms, 150 k-points, 5 steps) to 7.8 min (80 atoms, 40 k-points, 11 steps) on 16 vCPUs (AMD EPYC), summing to 15 min.", "r²SCAN single point with band energies, 2 runs (20 atoms, 400 k-points, spin-polarised): 33 s (bands at 10 k-points) and 50 s (bands at 226 k-points) on 16 vCPUs (AMD EPYC).", "Together these used 8.2 vCPU-hours."]}}